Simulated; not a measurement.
{"material": "amorphous Ta₅₉Al₂₈Bi₁₃ oxide", "family": "optical oxide films and glasses", "design": {"base": "Ta", "second": "Al", "second_percent": 28, "third": "Bi", "third_percent": 13, "fourth": null, "fourth_percent": 0}, "nominal_atomic_percent": {"Al": 9.06, "Bi": 4.21, "O": 67.64, "Ta": 19.09}, "method": "One cell of this glass, which learned potentials quenched from the melt and DFT then relaxed. One cell's values scatter about the glass's. Springs kept the hot anions from pairing. So fast a quench leaves more disorder than a real glass has, and the composition may really crystallise or unmix. VASP then calculated the cells in r²SCAN+rVV10 at one k-point, without spin. A cell counts as relaxed if no force is over 0.15 eV/Å. A learned potential proposes how the ions follow a strain or a field, and directions in which it slides are pinned. That can leave one cell's modulus a fifth too high. The moduli are Voigt's averages, an upper bound. Neighbours are counted within 1.32 times the cation's usual distance to its three nearest anions, and their means are over the cations. The mean bond length averages each kind of bond's median. The formation energy is from the elements' crystals and molecules, whose runs had their own cutoff and k-meshes, with no correction. The electrons' responses are plain r²SCAN's. The spectrum is of independent electrons on a finer mesh, with the empty bands raised by HSE06's shift. Tauc's line is fitted where α is 30,000 to 200,000 per cm, and no gap is given where it ends well below the cells' lowest transitions. The index is at 633 nm, from ε∞ in a finite field, with that spectrum's dispersion.", "check_against_measurements": {"summary": "Against measurements on dense films and bulk glasses of oxides and oxynitrides, this method's mean error, and its root-mean-square error in a change, were: density 1% low and 5% (45 cases); Young's modulus 18% low and 21% (29 cases); index 1% high and 3% (34 cases); dielectric constant κ 3% low and 37% (76 cases); Tauc gap 13% low and 23% (31 cases, and 1 with no value). Over amorphous materials of all sorts, they were 1% high and 2% for 50 bond lengths, and 1% high and 13% for 53 coordination numbers. No formation energy or thermal conductivity was compared.", "properties": {"density": {"bar": "met", "least_change_taken_as_resolved": "12%"}, "Young's modulus": {"bar": "missed, with an error in a change of 21% (23% among films), against a bar of 11% and 64% for predicting no change", "least_change_taken_as_resolved": "26%"}, "refractive index": {"bar": "missed, with an error in a change of 4.1% among films, against a bar of 3.5% and 19% for predicting no change", "least_change_taken_as_resolved": "7%"}, "dielectric constant κ": {"bar": "missed, with an error in a change of 37% (45% among films), against a bar of 15% and 90% for predicting no change", "least_change_taken_as_resolved": "57%"}, "Tauc gap": {"bar": "missed, with an error in a change of 23%, against a bar of 9% and 39% for predicting no change", "least_change_taken_as_resolved": "26%"}, "mean bond length": {"bar": "missed, with an error in a change of 2.7% among films, against a bar of 2% and 22% for predicting no change", "least_change_taken_as_resolved": "4%"}, "mean coordination number": {"bar": "missed, with an error in a change of 13% (15% among films), against a bar of 10% and 69% for predicting no change", "least_change_taken_as_resolved": "17%"}}}, "atoms_in_the_cell": {"Al": 9, "Bi": 4, "O": 67, "Ta": 19}, "density_g_per_cm3": 6.755, "youngs_modulus_gpa": 80.043, "mean_coordination": 5.312, "mean_bond_length_angstrom": 1.975, "formation_energy_ev_per_atom": -2.905, "bulk_modulus_gpa": 52.611, "shear_modulus_gpa": 32.109, "failures": [], "structure_from_the_learned_potential": {"cubic_cell_side_angstrom": 11.201, "positions_angstrom": {"Al": [[5.753, 2.483, 2.89], [0.861, 5.866, 2.188], [0.072, 3.029, 0.93], [7.324, 10.303, 11.19], [4.724, 10.826, 1.807], [3.271, 3.938, 7.675], [5.131, 8.084, 1.227], [9.546, 3.713, 2.79], [2.486, 1.083, 7.978]], "Bi": [[0.243, 3.167, 5.931], [9.013, 6.279, 6.66], [6.291, 7.329, 9.158], [2.742, 1.65, 3.017]], "O": [[3.637, 4.309, 9.339], [7.058, 2.417, 4.078], [4.462, 9.725, 8.602], [2.241, 5.183, 3.136], [6.881, 1.673, 7.18], [9.345, 9.714, 1.701], [5.727, 2.35, 9.402], [10.78, 8.186, 10.932], [9.607, 3.162, 4.438], [10.599, 6.946, 2.261], [7.742, 7.438, 2.09], [2.171, 7.436, 9.413], [1.257, 6.098, 0.364], [1.931, 7.454, 2.193], [6.569, 0.124, 9.936], [8.736, 6.175, 0.077], [8.392, 4.955, 2.551], [3.334, 0.373, 0.935], [1.975, 10.651, 7.488], [10.821, 11.013, 10.996], [10.611, 10.603, 6.144], [2.662, 5.425, 6.856], [9.385, 10.253, 8.435], [8.169, 2.944, 9.321], [11.165, 4.261, 2.236], [1.54, 9.673, 1.321], [8.406, 7.585, 8.462], [8.796, 8.497, 5.892], [9.625, 5.289, 8.496], [9.851, 2.112, 6.704], [5.951, 9.804, 0.945], [8.241, 8.908, 10.689], [5.984, 1.956, 1.138], [3.701, 5.026, 0.872], [4.173, 3.246, 3.457], [4.818, 0.847, 3.074], [4.538, 5.615, 4.677], [5.24, 7.088, 7.038], [1.134, 1.495, 4.94], [1.71, 3.247, 0.23], [8.213, 0.6, 0.437], [1.832, 9.7, 10.093], [7.337, 4.035, 0.155], [8.261, 0.316, 5.32], [4.194, 0.95, 7.593], [10.449, 0.162, 3.287], [4.929, 3.82, 7.094], [1.164, 5.069, 9.053], [5.921, 4.286, 2.301], [11.063, 7.925, 8.258], [6.875, 5.257, 8.876], [2.089, 2.67, 7.358], [6.1, 6.924, 0.075], [5.28, 6.666, 2.351], [0.666, 1.302, 1.34], [11.142, 6.018, 6.44], [7.717, 3.94, 6.504], [2.31, 10.841, 3.782], [4.156, 9.27, 2.439], [10.369, 3.76, 10.794], [9.64, 2.301, 1.672], [2.07, 1.053, 9.69], [0.734, 9.036, 4.243], [6.849, 10.237, 7.268], [3.389, 8.082, 4.67], [2.41, 7.882, 7.018], [3.642, 8.052, 0.214]], "Ta": [[6.532, 3.598, 7.952], [3.852, 6.744, 5.952], [9.361, 7.828, 1.241], [9.713, 8.673, 9.347], [5.835, 0.337, 8.158], [9.957, 0.329, 1.382], [2.716, 9.218, 8.403], [2.446, 4.734, 10.709], [4.097, 5.103, 2.82], [1.134, 6.462, 7.866], [8.943, 4.613, 10.067], [0.405, 10.884, 4.621], [8.23, 2.235, 5.544], [2.427, 8.921, 3.289], [1.805, 8.051, 0.185], [1.65, 0.131, 0.032], [7.001, 2.145, 10.822], [7.019, 5.668, 1.491], [8.737, 10.167, 6.56]]}}, "structure_relaxed_by_dft": {"cubic_cell_side_angstrom": 11.117, "positions_angstrom": {"Al": [[5.697, 2.445, 2.875], [0.863, 5.788, 2.223], [0.052, 2.975, 0.886], [7.276, 10.208, 11.093], [4.703, 10.748, 1.78], [3.238, 3.924, 7.633], [5.087, 8.017, 1.223], [9.478, 3.661, 2.767], [2.451, 1.061, 7.84]], "Bi": [[0.241, 3.207, 5.912], [8.89, 6.329, 6.576], [6.337, 7.382, 9.095], [2.682, 1.661, 3.023]], "O": [[3.66, 4.288, 9.285], [7.059, 2.381, 3.981], [4.393, 9.71, 8.563], [2.193, 5.134, 3.261], [6.826, 1.677, 7.087], [9.242, 9.613, 1.742], [5.641, 2.286, 9.279], [10.732, 8.082, 10.919], [9.577, 3.153, 4.417], [10.511, 6.849, 2.324], [7.647, 7.366, 2.108], [2.169, 7.333, 9.349], [1.219, 5.996, 0.381], [1.928, 7.361, 2.176], [6.521, 0.102, 9.843], [8.669, 6.133, 0.081], [8.323, 4.89, 2.511], [3.337, 0.346, 0.863], [1.932, 10.554, 7.342], [10.69, 10.81, 10.88], [10.535, 10.538, 6.15], [2.614, 5.386, 6.801], [9.28, 10.331, 8.399], [8.074, 2.928, 9.211], [11.1, 4.187, 2.203], [1.547, 9.594, 1.337], [8.472, 7.672, 8.371], [8.742, 8.451, 5.757], [9.623, 5.328, 8.423], [9.775, 2.077, 6.666], [5.916, 9.712, 0.927], [8.208, 8.817, 10.623], [5.902, 1.925, 1.108], [3.612, 4.934, 0.942], [4.136, 3.202, 3.534], [4.776, 0.833, 3.058], [4.611, 5.555, 4.702], [5.216, 7.08, 7.065], [1.173, 1.538, 4.894], [1.69, 3.136, 0.173], [8.14, 0.585, 0.433], [1.751, 9.589, 10.007], [7.249, 4.005, 0.12], [8.186, 0.293, 5.261], [4.143, 0.952, 7.4], [10.409, 0.17, 3.287], [4.877, 3.832, 7.019], [1.157, 4.998, 8.976], [5.841, 4.224, 2.297], [11.083, 8.025, 8.224], [6.902, 5.276, 8.771], [2.05, 2.672, 7.315], [6.052, 6.853, 0.072], [5.199, 6.598, 2.342], [0.623, 1.243, 1.285], [11.018, 6.09, 6.342], [7.649, 3.94, 6.41], [2.342, 10.76, 3.823], [4.141, 9.197, 2.423], [10.267, 3.712, 10.679], [9.55, 2.264, 1.652], [2.063, 0.995, 9.553], [0.725, 8.961, 4.231], [6.769, 10.134, 7.209], [3.386, 7.984, 4.628], [2.382, 7.813, 6.954], [3.624, 7.991, 0.194]], "Ta": [[6.488, 3.589, 7.871], [3.857, 6.684, 5.941], [9.287, 7.727, 1.276], [9.75, 8.787, 9.329], [5.746, 0.336, 8.069], [9.873, 0.286, 1.383], [2.656, 9.148, 8.33], [2.415, 4.662, 10.623], [4.049, 5.056, 2.876], [1.087, 6.425, 7.804], [8.865, 4.612, 9.95], [0.432, 10.809, 4.645], [8.175, 2.222, 5.497], [2.412, 8.855, 3.269], [1.778, 7.944, 0.195], [1.651, 0.115, 0.006], [6.924, 2.095, 10.712], [6.933, 5.596, 1.476], [8.656, 10.094, 6.518]]}}, "run_times": ["melt and quench on the learned potential PET-MAD-S 1.6 (with VASP's single points, to correct its pressure), 6 runs (98 to 99 atoms): 3,239 to 3,621 s each on 4 vCPUs (Intel Xeon).", "r²SCAN+rVV10 relaxation in VASP, 6 runs (98 to 99 atoms): 414 to 1,096 s each on 16 vCPUs (AMD EPYC, Intel Xeon).", "r²SCAN response to a field in VASP, 4 runs (99 atoms): 1,147 to 2,646 s each on 16 vCPUs (AMD EPYC, Intel Xeon).", "r²SCAN response to a field in VASP (again, by damped steps, as the Born charges had missed their sum rule), 4 runs (99 atoms): 1,669 to 3,709 s each on 16 vCPUs (AMD EPYC, Intel Xeon).", "r²SCAN+rVV10 force constants in VASP, 4 runs (99 atoms): 473 to 746 s each on 16 vCPUs (AMD EPYC, Intel Xeon).", "r²SCAN+rVV10 elastic constants in VASP, 6 runs (98 to 99 atoms): 719 to 1,273 s each on 16 vCPUs (AMD EPYC, Intel Xeon).", "HSE06 levels in VASP, 4 runs (99 atoms): 192 to 308 s each on 16 vCPUs (AMD EPYC, Intel Xeon).", "r²SCAN optical spectrum in VASP, 4 runs (99 atoms): 426 to 848 s each on 16 vCPUs (AMD EPYC, Intel Xeon)."]}